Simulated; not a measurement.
{"formula": "BiSbTe3", "space_group": "P2/m", "property": "point defect", "of": {"defect": "Cr on Bi's site"}, "method": {"name": "r²SCAN+rVV10 supercell at one k-point, searched from several starting structures in PBEsol, corrected for its size, and set against HSE06's band edges, with the energies of the states that are stable or nearly so from a larger supercell of 100 atoms", "program": "VASP 6.6.1, with our DFT code for the band edges and the permittivity, and pydefect 0.10.1 for the correction", "known_error": "Twenty-nine levels of Ti to Cu, nearly all in tetrahedral semiconductors, were 0.2 eV from measured ones on average, but both in gaps of over 3.5 eV were 0.8 too high; formation energies were 0.5 eV off for Schottky and Frenkel pairs, nearly all in halides, and a like calculation of neutral oxygen vacancies was 0.8 eV off; those tests had no larger supercell. This method failed a later check on impurities in Ge, which was that check's only host with a gap under 1 eV. It missed 7 of 21 measured levels, and we allowed at most a fifth. With each missed one put at a band edge, it was off by 24% of the gap on average, and a guess of mid-gap by 23%. That leaves out 9 more, which it hadn't settled or hadn't been run for. This method failed a later check on 3d metals on a host atom's site, though it would have passed without the cases in Ge. It missed 8 of 35 measured levels, and we allowed at most a fifth. With each missed one put at a band edge, it was off by 19% of the gap on average, and a guess of mid-gap by 23%. That leaves out 10 more, which it hadn't been run for. Of the 19 in hosts other than Ge it missed 1, and was off by 10%, against that guess's 24%."}, "notes": ["Where Cr has a partly filled d or f shell, its levels are less sure, since r²SCAN misplaces such a shell.", "Only the nearest neighbours are listed, so longer bonds may be left out.", "The remaining notes are on the crystal's structure and ground state.", "The ground state's two gaps alone don't show whether spin–orbit coupling has inverted the bands.", "Without spin–orbit coupling, the gap in r²SCAN+rVV10 of a compound of Pb, Bi or Po can be far wider than the real one, as it is in PbTe and Bi₂Te₃.", "With spin–orbit coupling a gap in r²SCAN+rVV10 is usually too narrow, unless the bands are inverted, so it needn't be nearer the real one than the gap without."], "caution": "Some of these results are doubtful; see the notes after them.", "structure": {"cell": {"a": 7.521, "b": 4.338, "c": 10.715, "beta": 103.49}, "sites": [["Bi", "2m", 0.3964, 0, 0.1946], ["Sb", "2n", 0.1015, 0.5, 0.8087], ["Te", "1a", 0, 0, 0], ["Te", "1e", 0.5, 0.5, 0], ["Te", "2m", 0.207, 0, 0.6467], ["Te", "2n", 0.2762, 0.5, 0.3593]], "relaxed_in": "r²SCAN+rVV10", "starting_structure": "an ordered model of a disordered alloy, made by putting other elements into a structure from the Materials Project or the Crystallography Open Database and relaxing it with the learned potential PET-OMat"}, "values": {"host_band_gap_eV": 0.63, "stable_charges": [0, -1], "transition_levels": [{"charges": "0/-1", "above_valence_band_eV": 0.51, "below_conduction_band_eV": 0.12}], "formation_energy_with_fermi_level_at_valence_band_top_eV": {"0": 0.42, "-1": 0.94}, "formation_energy_with_fermi_level_in_mid_gap_eV": 0.42, "growth_for_these_energies": {"favours_the_defect": "most", "chemical_potentials_from_elements_at_0_K_eV": {"Cr": -1.14, "Bi": -0.67}, "in_equilibrium_with": ["solid Bi₂Te₃ from the Materials Project", "solid Cr₂Te₃ from the Materials Project"]}, "unpaired_electrons": {"0": 3, "-1": 4}}, "ground_state": {"method": "r²SCAN+rVV10", "program": "our DFT code", "energy_above_hull_meV_per_atom": 0, "magnetic_order": "none"}, "notes_on_the_results": {"notes": ["Charges from +3 to −1 were calculated, in a supercell of 50 atoms whose images lie 11.5 Å apart. There, at one mean-value k-point, away from Γ, VASP relaxed 41 defect structures with PBEsol, and then, with r²SCAN+rVV10, the best at each charge that the defect held. A relaxation stops, often at its first step in the second functional, once it is predicted to gain under 4 meV more in the first or 8 meV in the second, and that gain is counted. One that runs out of steps may have up to 50 meV left. The size correction (after Kumagai and Oba) uses a static permittivity of 23 to 154 by axis, from our DFT code's perturbation theory with r²SCAN. That functional gives this crystal a direct gap of only 0.49 eV, so the permittivity is a rough one, from a coarse k-mesh that avoids the points of high symmetry.", "Aligned by the mean electrostatic potential, HSE06's valence-band top lies 0.14 eV below r²SCAN+rVV10's, and its conduction-band bottom 0.04 eV above r²SCAN+rVV10's, whose gap is 0.46 eV with the supercell's settings. These values leave out spin–orbit coupling, which narrows the ground state's gap by 0.37 eV. Unless it is said below, a deep level stays put while those edges move, so its depth changes by that edge's shift.", "With r²SCAN+rVV10, VASP also relaxed the states that are stable or nearly so in a larger supercell, of 100 atoms whose images lie 15.1 Å apart, and corrected them likewise. That changed their energies by +0.10 eV at 0 and +0.13 eV at −1. The results include those changes, while the structures and any other state's energy are the first cell's. Counting from the valence-band top, the first cell alone gave (0/−1) at 0.48 eV.", "At a charge of 0, with three unpaired electrons and 84% of the atoms' spin on one Cr, it has 6 Te at 2.80 to 2.86 Å, where Bi had 6 Te at 3.06 to 3.23 Å, and lies 0.3 Å off the site. At a charge of −1, with four unpaired electrons and 86% of the atoms' spin on one Cr, it has 6 Te at 2.83 to 3.05 Å, where Bi had 6 Te at 3.06 to 3.23 Å.", "With the Fermi level at the valence-band top, the formation energy is 2.68 eV at a charge of +3 and 2.51 eV at +1. By these runs those charges are never stable, and in a larger cell the defect may not keep them.", "The functionals r²SCAN+rVV10, HSE06 and DD-RSH-CAM agree that this defect can turn negative (an acceptor level), and that it is stable at a charge of 0 and −1. A level counts here however deep it is, and needn't dope the crystal. Further charges may be stable in DD-RSH-CAM. The one level that can be compared is (0/−1): r²SCAN+rVV10 and HSE06 put it 81% and 55% of the way up their gaps, and differ by 26% of the gap. Levels that aren't settled in DD-RSH-CAM are left out of this comparison, and the functionals may differ more on those. These results aren't independent: each hybrid starts from r²SCAN+rVV10's structures and spins and tries no other charge, and r²SCAN+rVV10 takes HSE06's band edges."]}, "run_times": {"this_property": ["Our DFT code, r²SCAN single point, 2 runs (10 atoms): 9 s (30 k-points) and 19 s (120 k-points) on 4 vCPUs (AMD EPYC).", "Our DFT code, r²SCAN single point with band energies (10 atoms, 72 k-points, bands at 124 k-points): 15 s on 16 vCPUs (AMD EPYC).", "Our DFT code, r²SCAN single point with band energies, 3 runs (10 atoms): from 14 s (70 k-points, bands at 4 k-points) to 20 s (72 k-points, bands at 33 k-points) on 4 vCPUs (AMD EPYC), summing to 49 s.", "Our DFT code, HSE06 single point with band energies (10 atoms, 50 k-points, bands at 7 k-points): 4.8 min on 16 vCPUs (AMD EPYC).", "Our DFT code, r²SCAN DFPT permittivity and Born charges with their ground state (10 atoms, 30 k-points): 2.0 min on 16 vCPUs (AMD EPYC).", "Our DFT code, r²SCAN DFPT Γ-point phonons with their ground state (10 atoms, 30 k-points): 6.3 min on 16 vCPUs (AMD EPYC).", "pydefect, finite-size charge corrections, 41 runs: 2 to 5 s each on 4 vCPUs (AMD EPYC), summing to 1.9 min.", "Its runs, timed or not, include those on the perfect crystal, and any on an element, but not those behind its hull of competing phases."]}}